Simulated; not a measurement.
{"step": "Si3H8* + Br* → SiH3SiH2SiH2* + HBr*", "covered_by": "Br*, 12 in the cell, or 7.9 a nm²", "face": "TaSi₂(10-12)", "about": "Part of a network of reactions for the thermal atomic layer deposition of TaSi2 on itself. The slab was cut from the crystal at rev-vdW-DF2's lattice (a = 4.800, c = 6.586 Å), and is 7.6 Å thick, with its lowest 52% of atoms held and Si outermost. In rev-vdW-DF2 it had the lowest surface energy of 24 endings of 6 low-index faces that aren't polar, each in its smallest cell, at chemical potentials midway between those of the film's equilibria with its two neighbouring solids. In rev-vdW-DF2's tests of this slab with Cl, CO and an adatom, a finer k-mesh than the energies' moved an energy of adsorption by up to 0.009 eV (0.6%), a wider cell (where the site was the same) by 0.01 eV (0.7%), and more held layers by 0.06 eV (3.8%), where the percentages are of those energies' mean size.", "method": "Plane-wave PAW DFT in our DFT code. rev-vdW-DF2 made the structures and vibrations, from starts that learned potentials proposed, and r²SCAN+rVV10, optB88-vdW and RPBE are single points on those structures. optB88-vdW is close kin to rev-vdW-DF2, so their agreement shows little. RPBE has no dispersion, so it binds large fragments too weakly, to the slab and to each other. A star marks what is adsorbed. Energies are electronic, with no zero-point energy unless they say so. PET-MAD ran with D3 dispersion. The slab is Ta27Si60, with its lowest 45 atoms held, in a cell of 1.53 nm² by 27.5 Å, with a dipole correction. Its k-mesh is 2×2 shifted for structures and 3×3 shifted for energies, which are extrapolated from a Gaussian smearing of 0.2 eV. Each energy had a search for lower electronic states. rev-vdW-DF2's also tested for a magnet, and the other methods have spin only where it found one. In a bond or a structure the slab's atoms are marked (s) and the layer's (l), and z is from the slab's highest atom under the layer alone. Atoms count as bonded within 1.22 times the sum of their covalent radii plus 0.1 Å, and hollows of different stacking aren't told apart. Wavenumbers are with the slab held still, so by the reduced mass the stretch of a bond to one of its atoms is too low, by up to about half where that atom is much the lighter. The layer is held still too, so the stretch of a heavy atom's bond to one of its light atoms can be several times too low. The layer's copies are spectators, and whatever the equation names is added to them. Every structure has that same count, which stay whole on the slab but are arranged anew, and its energy is taken against the layer alone, as its own search arranged it, which needn't be the lowest way. What is added can squeeze the spectators into the rest of a small cell, which can cost more than on a wide face at this coverage. Only a metal atom that is added, bare or in a complex, may bond to spectators, and not if one of its ligands is their like. Any other bond to one counts as another species, and so as another step. Whether such a layer would form, or last at a process's temperature, isn't tested here. Each reactant and product is at its lowest found, in a cell of its own with the whole layer. But Si3H8* was sought by landing the free molecule, so a lower form may lie behind a barrier. A path may pass through such a form, and the values still count from the given one.", "the_layer_alone_in_rev-vdW-DF2": {"copies_by_their_bonds": {"Br to 1 Si and 1 Ta": 6, "Br to 1 Si": 5, "Br to 1 Ta": 1}, "it_rebuilds_the_face": "It moves atoms of the slab by up to about 1.4 Å."}, "search": "The learned potential PET-MAD began 18 scans and 40 guesses with the bonds half made, tried tops in 112 further arrangements of the spectators, and refined the lowest. A further search put DFT's top on the clean face among the spectators.", "known_errors": ["Against 15 barriers of small molecules on Ru, Rh, Ir and NiAl, derived from measurements (three are those of functionals that match molecular beams, one of them RPBE), the mean absolute error was 0.41 eV (46% of the mean size) in rev-vdW-DF2, 0.50 (55%) in r²SCAN+rVV10, 0.35 (39%) in optB88-vdW and 0.16 (18%) in RPBE. On average rev-vdW-DF2 put the 7 from the gas 0.56 eV (77%) too low, the 5 splittings on the surface 0.29 eV (31%) too low and the 3 recombinations 0.28 eV (22%) too high. In rev-vdW-DF2, 29 differences between them of over 0.2 eV (0.87 on average) were 58% off, and 86% had the right sign. So rev-vdW-DF2 missed our pass mark (0.2 eV and 25%, with differences under 50% off and 85% right in sign). RPBE met it. Trends between faces are barely tested. No measured case had a halogen, a precursor or a large ligand, or was on Mo or a silicide.", "That check is of clean faces. Among spectators only two values were checked, water's binding among O on Ru and CO's barrier to burning among O on Rh (with 0.44 of a layer, against the measured 0.5), and the mean absolute error was 0.18 eV (20% of the mean size) in rev-vdW-DF2, 0.33 (37%) in r²SCAN+rVV10, 0.18 (21%) in optB88-vdW and 0.27 (30%) in RPBE. These are too few for a pass.", "A lower arrangement may exist. A fragment that is no step's reactant has seldom had such a start.", "Of 161 random states and tops on covered faces, a search twice as long from another seed found one lower by over 0.1 eV for 29 (18%), by 1.12 eV at most, and only a higher one for 25. It found one for 1 of the 2 that had none.", "In 14 random cases with no spin in the narrower cells, VASP's r²SCAN+rVV10 gave the saddles' heights over their two ends within 0.008 eV of this program's on average (1.0% of their mean size), and 0.04 eV at worst."], "outcome": "Its barrier is unknown, which doesn't show that the step is slow. At the top that was found, a spectator had reacted or been pushed off, or an atom of the slab had left its site. That may mean that the layer leaves it no room or reacts with it, or only that the search failed.", "reaction_energy_eV": {"covered": {"rev-vdW-DF2": 0.01, "r²SCAN+rVV10": 0.0, "optB88-vdW": 0.12, "RPBE": 0.18, "range": "0.18 eV, of values near zero (0.12 eV without RPBE)", "signs": "too near zero to tell"}, "clean": {"rev-vdW-DF2": 0.55, "r²SCAN+rVV10": 0.62, "optB88-vdW": 0.65, "RPBE": 0.57}}, "notes": ["Si3H8* is bound differently on the clean face (Si to 1 Si and 2 Ta; H to 1 Ta (×2)), so the two faces' values are of unlike states."], "doubts": ["Some of these results are doubtful; see the notes after them."], "notes_on_the_results": {"doubts": ["Si3H8*, with the layer, moves an atom of the slab by about 1.37 Å, so it doesn't simply lie on the face as that was cut.", "In rev-vdW-DF2 3 of 6 starts of Si3H8* didn't stay as they were. The lowest of those moved an atom of the surface by 2.1 Å, 0.84 eV above the given state.", "On PET-MAD 35 of 112 starts of Si3H8* broke up, so it may split where it reaches the slab, as most of those starts put it in a ready hole in the layer. Its state is only the lowest that stayed whole.", "In rev-vdW-DF2 3 of 4 starts of Si3H8* on the clean face didn't stay as they were. The lowest of those became SiH3SiH2* + SiH2* + H*, 0.81 eV below the given state, which may be short-lived.", "On PET-MAD 12 of 48 starts of Si3H8* on the clean face broke up, so it may split as it lands. Its state is only the lowest that stayed whole.", "Br*, with the layer, moves an atom of the slab by about 1.46 Å, so it doesn't simply lie on the face as that was cut.", "In rev-vdW-DF2 3 of 4 starts of Br* didn't stay as they were. The lowest of those moved an atom of the surface by 2.0 Å, 0.56 eV below the given state, which may be short-lived.", "HBr*, with the layer, moves an atom of the slab by about 1.25 Å, so it doesn't simply lie on the face as that was cut.", "SiH3SiH2SiH2*, with the layer, moves an atom of the slab by about 1.97 Å, so it doesn't simply lie on the face as that was cut.", "In rev-vdW-DF2 1 of 4 starts of SiH3SiH2SiH2* on the clean face didn't stay as they were. The lowest of those became SiH3SiHSiH* + 2 H*, 0.05 eV above the given state, which may be short-lived."]}, "run_times": ["a search for a fragment's layers with the learned potential PET-MAD (109 atoms): 3,110 s on 16 vCPUs (AMD EPYC).", "anneals by molecular dynamics, and relaxations with a learned potential, and not DFT (99 atoms): 97 s on one shared H100.", "relaxations with a learned potential, and not DFT (99 atoms): 2 s on one shared H100.", "rev-vdW-DF2 relaxation of a slab in our DFT code, 4 runs (99 atoms): 123 to 161 s each on 16 vCPUs (AMD EPYC).", "rev-vdW-DF2 single point on a slab in our DFT code, with a search for lower electronic states, 4 runs (99 to 111 atoms): 35 to 525 s each on 16 vCPUs (AMD EPYC, Intel Xeon).", "a search for a fragment's poses with the learned potential PET-MAD (98 atoms): 548 s on 16 vCPUs (AMD EPYC).", "a search for a step's saddles with the learned potential PET-MAD, 3 runs (99 to 111 atoms): 992 to 3,394 s each on 16 vCPUs (AMD EPYC, Intel Xeon).", "a search for a fragment's poses among spectators with the learned potential PET-MAD (110 atoms): 2,400 s on 16 vCPUs (Intel Xeon).", "rev-vdW-DF2 search for a saddle and its ends in our DFT code, with the learned potential PET-MAD choosing the steps (111 atoms): 2,060 s on 16 vCPUs (Intel Xeon).", "r²SCAN+rVV10 single point on a slab in our DFT code, with a search for lower electronic states, 2 runs (99 to 111 atoms): 790 to 819 s each on 16 vCPUs (Intel Xeon).", "optB88-vdW single point on a slab in our DFT code, with a search for lower electronic states, 2 runs (99 to 111 atoms): 145 to 407 s each on 16 vCPUs (Intel Xeon).", "RPBE single point on a slab in our DFT code, with a search for lower electronic states, 2 runs (99 to 111 atoms): 66 to 166 s each on 16 vCPUs (AMD EPYC, Intel Xeon).", "rev-vdW-DF2 force constants of an adsorbate by finite differences in our DFT code, 2 runs (111 atoms): 1,889 to 2,177 s each on 16 vCPUs (Intel Xeon)."]}